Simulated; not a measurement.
{"formula": "Sc5RhIr4", "space_group": "P4/mmm", "property": "plasma frequency and Fermi velocity", "method": {"name": "r²SCAN", "program": "The DFT code and BoltzTraP2 26.3.1", "known_error": "In our tests on 28 metals, its plasma frequencies missed the measured ones by 13% in the median and were mostly too high, most of all in the magnets Fe and FeSn, at 1.7 and 2.6 times the measured."}, "notes": ["BoltzTraP2 interpolated the bands from 1995 irreducible k-points. The sums over the Fermi surface are at 300 K, without spin–orbit coupling. The plasma frequency is Drude's, unscreened. All electrons are taken to have one mean free path λ, which isn't calculated. Correlations that make electrons heavier are left out."], "values": {"plasma_frequency_eV": 3.25, "rms_fermi_velocity_1e5_m_per_s": 5.81, "resistivity_times_mean_free_path_1e-16_ohm_m2": 31.0, "lowest_plasma_frequency_eV": 3.05, "highest_plasma_frequency_eV": 3.63, "resistivity_times_mean_free_path_along_best_axis_1e-16_ohm_m2": 24.7, "resistivity_times_mean_free_path_along_worst_axis_1e-16_ohm_m2": 35.6}, "structure": {"cell": {"a": 3.206, "c": 16.11}, "sites": [["Sc", "1a", 0, 0, 0], ["Sc", "2g", 0, 0, 0.2003], ["Sc", "2g", 0, 0, 0.4006], ["Rh", "1d", 0.5, 0.5, 0.5], ["Ir", "2h", 0.5, 0.5, 0.1003], ["Ir", "2h", 0.5, 0.5, 0.301]], "relaxed_in": "r²SCAN", "starting_structure": "a calculated one from the Alexandria database"}, "ground_state": {"method": "r²SCAN", "program": "dft", "energy_above_hull_meV_per_atom": 5, "magnetic_order": "none"}, "notes_on_the_results": {"notes": ["The plasma frequency is 3.05 eV in the ab plane and 3.63 along c, with a root mean square of 3.25. On their own k-mesh, these sums have 0.20 states per eV and atom at the Fermi level.", "The resistivity times λ is 35.6 × 10⁻¹⁶ Ω m² in the ab plane and 24.7 along c, with a harmonic mean of 31.0."]}, "run_times": {"this_property": ["r²SCAN single point with band energies (10 atoms, 288 k-points, bands at 57 k-points): 22 s on 4 vCPUs (AMD EPYC).", "r²SCAN single point with band energies, 9 runs (10 atoms, 288 k-points): from 11 s (bands at 132 k-points) to 35 s (bands at 997 k-points) on 16 vCPUs (AMD EPYC), summing to 3.2 min.", "BoltzTraP2, band interpolation and Boltzmann transport, 5 runs (10 atoms, 12 bands): from 13 s (308 irreducible k-points) to 43 s (1,995 irreducible k-points) on 4 vCPUs (AMD EPYC), summing to 1.8 min.", "Together these used 61 vCPU-minutes."]}}